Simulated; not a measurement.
{"formula": "Ti6FeGa2", "space_group": "P-62m", "property": "magnetocrystalline anisotropy and orbital moments", "method": {"name": "r²SCAN with spin–orbit coupling, in the projected form, by second variation, summed by tetrahedra, without the spins' canting", "program": "dft", "known_error": "On 20 ferromagnetic metals in our tests, given their measured structures and orders, it had the measured easy direction for 16 and the anisotropy constant within a factor of two for 10, but another order can reverse its sign. r²SCAN has no unique form for spins that can tilt. On 60 random magnets with small cells, in the DFT code but with smearing, older PAW data and coarser k-meshes, the spin–orbit part in its multicollinear form, which we trust less, differed from the projected form's by a median of 21%, and had the other sign for 6."}, "notes": ["The anisotropy is for 0 K, and includes the dipolar energy. We haven't tested the orbital moments against measurements.", "An element's sites are numbered as they come in the structure.", "The remaining notes are on the crystal's structure and ground state.", "r²SCAN puts the magnetic metals Cr, Fe and Co too low in energy beside many of their compounds, so one that has been made can seem unstable, most of all where that element is among its competing phases."], "caution": "Some of these results are doubtful; see the notes after them.", "structure": {"cell": {"a": 7.333, "c": 3.06}, "sites": [["Ti", "3f", 0.3919, 0, 0], ["Ti", "3g", 0.7486, 0, 0.5], ["Fe", "1a", 0, 0, 0], ["Ga", "2d", "1/3", "2/3", 0.5]], "relaxed_in": "r²SCAN", "starting_structure": "a calculated one from the Alexandria database"}, "values": {"anisotropy_constant_MJ_per_m3": 0.011, "anisotropy_energy_meV_per_magnetic_atom": 0.0097, "easy_axis": "c", "direction_is_clear_of_the_k_point_error": false, "spin_magnetisation_T": 0.07, "orbital_moments_μB": {"spins along c": {"Ti1": -0.004, "Ti2": -0.004, "Fe": 0.014}, "spins along a": {"Ti1": -0.002, "Ti2": -0.005, "Fe": 0.013}}}, "ground_state": {"method": "r²SCAN", "program": "dft", "energy_above_hull_meV_per_atom": 44, "magnetic_order": "ferrimagnetic"}, "notes_on_the_results": {"notes": ["Spin–orbit coupling is added to the collinear state by second variation. In r²SCAN the spin moments within atomic spheres are Ti1 0.11, Ti2 0.21, Fe −0.76 μB.", "The easy axis comes out as c. Spins at right angles to it, along a, cost 0.0097 meV per magnetic atom more, so K = 0.0109 MJ/m³, to within about 0.0094 from the k-points and how they are summed. K is too near its error, so which direction is easier isn't settled.", "In meV per magnetic atom, the energy along a less that along c is made of +0.0012 from spin–orbit coupling in second variation with smearing, +0.0053 from removing the smearing and +0.0032 from the dipolar fields between the atoms (without a sample's shape). Half the change in each element's spin–orbit energy is Ti −0.0004, Fe +0.0061, Ga −0.0044. That splits what two elements cause together equally between them, and would add up to the first part if second order were exact. The shares leave out what removing the smearing adds, so they are at best a rough guide to which element causes the anisotropy.", "Orbital moments are means over a site's atoms, projected on orthogonalised (Löwdin) atomic orbitals, in second variation, and positive where parallel to the atom's spin.", "The anisotropy field 2|K|/M would be 0.382 T and the hardness 1.63, but no field, magnetic hardness or energy product is given as a value, since K's sign isn't settled.", "The elements' parts nearly cancel, so second variation may be far off a self-consistent result.", "The dipolar part is summed over the spin density of the run without spin–orbit coupling. It leaves out each atom's field on itself, taking an atom to be all the points that lie nearest to it. With touching spheres as the atoms, it would be +0.0035 meV per magnetic atom, in place of +0.0032.", "In its projected form, r²SCAN sees the spin density only along the direction that is being tested, so a tilt of the spins away from that direction has no exchange field. Symmetry lets the spins cant when they lie along some of these directions. The projected form leaves out the energy of that canting, which can exceed the whole anisotropy, and reverse its sign.", "The finest k-mesh has 2,400 points. The directions' energies are summed on it by tetrahedra, which have no smearing but converge more slowly with the k-mesh. The density, the spin and orbital moments and the elements' shares have a Gaussian smearing of 0.1 eV. The PAW data and the cutoff, of 561 eV, are the defaults of the DFT code.", "The remaining notes are on the crystal's structure and ground state.", "DFT often gives a metal weak moments that the real one lacks, so this one's may not be real."]}, "run_times": {"this_property": ["r²SCAN single point (9 atoms, 300 k-points, spin-polarised): 41 s on 4 vCPUs (Intel Xeon).", "NumPy and SciPy, dipolar sum over the spin density: 5 s on 4 vCPUs (Intel Xeon).", "r²SCAN single point with force-theorem magnetic anisotropy, continued from the converged state (9 atoms, 300 k-points, 2,400-point k-mesh for the non-self-consistent bands, spin-polarised): 2.6 min on 4 vCPUs (Intel Xeon).", "Together these used 13 vCPU-minutes."]}}